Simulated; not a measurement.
{"formula": "TlCaCo2Cl8", "space_group": "P-1", "property": "effective masses", "method": {"name": "r²SCAN+U+rVV10 without spin–orbit coupling or phonons, as the bare bands' conductivity masses, averaged over each edge's carriers at 300 K", "program": "The DFT code and BoltzTraP2 26.3.1"}, "notes": ["A carrier's mass is the harmonic mean over directions.", "The distance to the next band is the least at one k-point, among the states within 0.1 eV of the edge.", "The moments are held in their order, which a real crystal may have lost at 300 K. Another order, even of nearly the same energy, can halve or double a heavy mass.", "These masses can depend strongly on the U, and with the same U two codes differed by a quarter in one of our tests. Real carriers in such a crystal may hop as small polarons, which are left out.", "The remaining notes are on the crystal's structure and ground state.", "In our tests on five chlorides and bromides, the gap in r²SCAN with a U was up to 1.5 eV too narrow.", "r²SCAN+U+rVV10 can choose the wrong magnetic order, or give one to a crystal that really has none."], "caution": "Some of these results are doubtful; see the notes after them.", "values": {"electron_mass_mₑ": 14, "electron_masses_by_direction_mₑ": {"at 7° from b": 7.0, "at 8° from the normal to the ab plane": 20, "at 18° from the normal to the bc plane": 39}, "electron_density_of_states_mass_mₑ": 9.2, "effective_density_of_conduction_states_at_300_K_per_cm3": 7e+20, "distance_to_the_next_conduction_band_of_its_spin_eV": 2.59, "hole_mass_mₑ": 7.3, "hole_masses_by_direction_mₑ": {"at 10° from b": 5.0, "at 7° from the normal to the ab plane": 6.2, "at 19° from the normal to the bc plane": 21}, "hole_density_of_states_mass_mₑ": 5.9, "effective_density_of_valence_states_at_300_K_per_cm3": 3.6e+20, "distance_to_the_next_valence_band_of_its_spin_eV": 0.12}, "structure": {"cell": {"a": 6.291, "b": 6.373, "c": 9.525, "alpha": 71.59, "beta": 72.47, "gamma": 60.49}, "sites": [["Tl", "1a", 0, 0, 0], ["Ca", "1h", 0.5, 0.5, 0.5], ["Co", "2i", 0.2515, 0.2471, 0.2431], ["Cl", "2i", 0.1031, 0.7901, 0.6809], ["Cl", "2i", 0.2013, 0.5749, 0.3142], ["Cl", "2i", 0.3474, 0.303, 0.9965], ["Cl", "2i", 0.4321, 0.0998, 0.672]], "relaxed_in": "r²SCAN+U+rVV10 (U = 2.3 eV on Co)", "starting_structure": "a calculated one from the Alexandria database"}, "ground_state": {"method": "r²SCAN+U+rVV10", "program": "dft", "energy_above_hull_meV_per_atom": 129, "magnetic_order": "antiferromagnetic", "kind_of_order_is_decided_in_this_method": false}, "notes_on_the_results": {"notes": ["The gap of these bands, 0.12 eV, is well under HSE06's, 0.31, but HSE06 can overstate the gaps of such compounds, so either may be the nearer.", "The real crystal may be a metal, without these band edges.", "The magnetic cell is twice as large as the crystal's primitive cell. That folds the bands, so the next band can be the same one, brought from another wavevector.", "The remaining notes are on the crystal's structure and ground state.", "The crystal's relaxation began in space group R-3 with 12 atoms in the primitive cell, and didn't keep that symmetry.", "The magnetic order is undecided, since the lowest states are too close to rank with confidence."], "on_the_method": {"known_error": "We have no test on magnets or on bands as narrow as its electrons' and holes', whose masses depend strongly on the functional and the U, and whose real carriers often hop as small polarons."}}, "run_times": {"this_property": ["r²SCAN+U+rVV10 single point with band energies, 5 runs (24 atoms, 192 k-points, spin-polarised): from 82 s (bands at 1 k-point) to 5.2 min (bands at 320 k-points) on 16 vCPUs (Intel Xeon), summing to 16 min.", "BoltzTraP2, band interpolation and Boltzmann transport (24 atoms, 12 bands, 318 irreducible k-points): 5 s on 4 vCPUs (AMD EPYC).", "Together these used 4.3 vCPU-hours."]}}